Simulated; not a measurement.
{"formula": "Nb14RhPt", "space_group": "Cmmm", "property": "relaxed structure and formation energy", "method": {"name": "r²SCAN", "program": "dft", "known_error": "On alloys and other crystals with few anions or none in our tests, it missed measured formation enthalpies by 0.05 eV per atom and volumes by 1.5% on average. Its competing phases and elements may have used any of our builds. Put on one zero, their energies agreed within 0.13 meV per atom in nine of ten, but about one magnetic run in fifty ended in another state."}, "notes": ["A learned potential took the relaxation's first steps, and DFT finished it. No distortion of lower symmetry was looked for, except any that an order of spins or orbitals brings, so the crystal may be unstable against one.", "The values with spin–orbit coupling rest on a further run, with no atom moved. All the others leave it out.", "The hull is built from a list of measured and predicted phases of these elements, in the same method. Most of those were relaxed by a learned potential and then loosely by DFT, which in a few left the potential's cell as it was.", "In our tests the cohesive energies of 22 transition metals missed by 0.4 eV per atom on average, and a compound carries its elements' errors in proportion.", "The states at the Fermi level are averaged over about 0.1 eV.", "A label such as Nb1 counts that element's sites, in the structure's order.", "The formation energy is relative to bcc Nb, fcc Rh and fcc Pt.", "Our list of phases has no other structure of this formula, so none was compared."], "structure": {"cell": {"a": 6.608, "b": 9.301, "c": 9.101}, "sites": [["Nb", "2a", 0, 0, 0], ["Nb", "2b", 0.5, 0, 0], ["Nb", "4e", 0.25, 0.25, 0], ["Nb", "4f", 0.25, 0.25, 0.5], ["Nb", "8n", 0, 0.249, 0.2556], ["Nb", "8o", 0.2535, 0, 0.2549], ["Rh", "2c", 0.5, 0, 0.5], ["Pt", "2d", 0, 0, 0.5]], "relaxed_in": "r²SCAN", "before_relaxation": {"source": "a calculated one from the Alexandria database", "space_group": "Cmmm", "cell": {"a": 6.646, "b": 9.356, "c": 9.17}, "sites": [["Nb", "2a", 0, 0, 0], ["Nb", "2b", 0.5, 0, 0], ["Nb", "4e", 0.25, 0.25, 0], ["Nb", "4f", 0.25, 0.25, 0.5], ["Nb", "8n", 0, 0.2491, 0.2552], ["Nb", "8o", 0.2533, 0, 0.2548], ["Rh", "2c", 0.5, 0, 0.5], ["Pt", "2d", 0, 0, 0.5]]}}, "values": {"formation_energy_eV_per_atom": -0.178, "energy_above_hull_meV_per_atom": 35, "cohesive_energy_eV_per_atom": 6.5, "band_gap_eV": 0.0, "states_at_fermi_level_per_eV_per_atom": 0.82, "unenhanced_sommerfeld_coefficient_mJ_per_K2_per_mol_of_atoms": 1.93, "density_g_per_cm3": 9.49, "volume_Å3_per_atom": 17.48, "magnetic_order": "none", "formation_energy_with_spin_orbit_eV_per_atom": -0.179, "band_gap_with_spin_orbit_eV": 0.0, "states_at_fermi_level_with_spin_orbit_per_eV_per_atom": 0.82, "dimensions_of_bonding": 3, "is_polar": false, "nearest_neighbours_Å": {"Nb–Rh": 2.76, "Nb–Nb": 2.77, "Nb–Pt": 2.79}, "neighbours": {"Nb1, Nb2 and Nb3": "14 Nb (8 at 2.83 to 2.86 and 6 at 3.28 to 3.30 Å)", "Nb4": "10 Nb (4 at 2.77, 4 at 3.22 and 2 at 3.30 Å), 2 Rh at 2.85 Å and 2 Pt at 2.85 Å", "Nb5": "12 Nb (8 at 2.77 to 2.86 and 4 at 3.28 to 3.30 Å), 1 Pt at 3.21 Å and 1 Rh at 3.22 Å", "Nb6": "1 Rh at 2.76 Å, 1 Pt at 2.79 Å and 12 Nb (6 at 2.83 to 2.86 and 6 at 3.22 to 3.35 Å)", "Rh": "12 Nb (4 at 2.76, 4 at 2.85 and 4 at 3.22 Å)", "Pt": "12 Nb (4 at 2.79, 4 at 2.85 and 4 at 3.21 Å)"}, "shortest_distances_of_other_pairs_Å": {"Rh–Pt": 3.3}, "lowest_mixture_of_other_formulas": [{"formula": "Nb8Rh", "space_group": "I4/mmm", "share_of_atoms": 0.562, "formation_energy_eV_per_atom": -0.157, "structure_is_from": "OQMD"}, {"formula": "Nb7Pt", "space_group": "F4_132", "share_of_atoms": 0.312, "formation_energy_eV_per_atom": -0.252, "structure_is_from": "our own calculations"}, {"formula": "Nb13Pt3", "space_group": "Fm-3", "share_of_atoms": 0.125, "formation_energy_eV_per_atom": -0.37, "structure_is_from": "our own calculations"}], "energy_above_that_mixture_meV_per_atom": 35}, "notes_on_the_results": {"notes": ["No lower state came from starting with parallel or opposed spins."]}, "run_times": {"relaxation_and_ground_state": ["The learned potential PET-MAD, first guess at the structure, which DFT may not use (16 atoms): 12 s on 4 vCPUs (AMD EPYC).", "r²SCAN single point, 4 runs (16 atoms): from 21 s (144 k-points, light settings) to 27 s (32 k-points, spin-polarised) on 4 vCPUs (Intel Xeon), summing to 93 s.", "r²SCAN single point, 18 runs: from 8 s (16 atoms, 144 k-points, spin-polarised, light settings) to 41 s (32 atoms, 64 k-points, spin-polarised, light settings) on 16 vCPUs, summing to 6.1 min.", "r²SCAN relaxation (16 atoms, 144 k-points, 6 steps): 9 s on 16 vCPUs (AMD EPYC).", "r²SCAN single point with band energies (16 atoms, 180 k-points, bands at 140 k-points): 37 s on 16 vCPUs (Intel Xeon).", "r²SCAN single point with density of states (16 atoms, 108 k-points, 864-point k-mesh for the density of states): 12 s on 16 vCPUs (AMD EPYC).", "r²SCAN+SOC single point with density of states (16 atoms, 108 k-points, 864-point k-mesh for the density of states): 41 s on 16 vCPUs (AMD EPYC).", "Together these used 2.2 vCPU-hours."]}}